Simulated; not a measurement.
{"molecule": "SnCl2(OH)", "what": "The cross section and rate for the ionisation of dichloro(hydroxo)tin by electrons, with its polarisability, in the gas", "formula": "HCl2OSn", "ligands": {"OH": "hydroxo"}, "about": "Each species is calculated as one molecule in vacuum, in its lowest form found. Molecules are chosen to fill series, and some have never been made.", "series": ["The ions of MCl2(OH), in the gas", "The ions of Sn(OH)X2, in the gas", "The ions of SnCl2X, in the gas", "The ions of SnClₙ(OH), in the gas", "The ions of SnCl₃₋ₙ(OH)ₙ, in the gas", "The ions of SnCl2(OH)ₙ, in the gas"], "method": {"structure": "The lowest form found of the neutral, a doublet, from starts that the learned potential OrbMol-v2 proposed. It was relaxed in ωB97X-D3(BJ), in PySCF.", "cross_section": "The binary-encounter-Bethe (BEB) model of Kim and Rudd (Phys. Rev. A 50, 3954), a formula with no fitted constant, on the binding and kinetic energies of Hartree–Fock orbitals from PySCF 2.15.1. Those are in def2-TZVP. The level with the largest share (92%) of the orbital that ωB97X-D3(BJ)'s ion lacks is moved to ωB97M-V's vertical ionisation energy, as is any that lies above that, and the others keep Hartree–Fock's energies, which are often too deep. The rates depend strongly on those levels, so they're rougher than the peak. It's the total over all the ions that a collision gives, but leaves out excitation followed by autoionisation. Orbitals of like energies are listed together. Atoms beyond Ne have that basis uncontracted, and SBKJC core potentials, after Huo and Kim (Chem. Phys. Lett. 319, 576). Ionisation from those cores is left out.", "on_G₀W₀'s_levels": "The same sum, on ωB97X-D3(BJ)'s orbitals in that basis, with their binding energies from PySCF's G₀W₀ (density-fitted, by analytic continuation), and with no level moved. Each estimates a band of the photoelectron spectrum, without spin–orbit coupling, though beyond about 20 eV a real band often breaks up into satellites. Levels that DFT puts deeper than 40 eV only keep DFT's energies, and are marked so. A level's make-up is Löwdin's, in the free atoms' orbitals. Each spin has levels of its own, which only roughly stand for the ion's multiplets.", "dipole_and_polarisability": "ωB97M-V without its VV10 term, in PySCF, with all electrons in x2c-TZVPPall and diffuse functions. The polarisability is the electronic part alone, from the dipole in small static fields."}, "checks_against_measurements": ["On 13 measured peak cross sections of main-group molecules (etchants, CO2 and halides of Si, Ga, Ge and Sn), BEB on Hartree–Fock's levels is off by a mean of 1.54 Å² (20.6%), and it misses the limits that were set beforehand (20% in values, 50% in their differences, and 85% of those with the right sign). Its mean signed error is -9.8%, and its largest is 3.71 Å². Its differences between related molecules are 38% off, and 10 of the 11 that are clearly not zero have the right sign. On those 13, BEB on G₀W₀'s levels is off by 22.7%, and misses the limits too. On 7 more (alcohols, oxides of nitrogen and C2H2), which are too few to judge, the two are off by 12.5% and 20.6%, or 16.1% and 19.5% with a rough value for SiMe4.", "The rates, and the cross sections away from the peak, aren't checked.", "On 240 measured photoelectron bands up to 20 eV, of 50 small closed-shell molecules with no metal (matched in order), G₀W₀ is off by a mean of 0.24 eV (1.6%) and at most 1.0 eV, which passes the limit of 3% that was set beforehand. On 58 measured first bands of closed shells, many with heavy atoms, G₀W₀ is off by a mean of 0.15 eV (1.3%) and at most 0.5 eV, which passes the limit of 3% that was set beforehand. Radicals' aren't checked.", "On 16 measured polarisabilities (of hydrides, halides, three metallocenes and OsO4), ωB97M-V is off by a mean of 0.31 Å³ (3.6%), which passes the limit of 6% that was set beforehand, as do its trends. It had no case like this one, so this counts as unchecked."], "vertical_ionisation_energy_eV": {"ωB97M-V": 9.48, "PBE0-D3(BJ)": 9.43, "r²SCAN-D4": 9.4, "B2GP-PLYP-D3(BJ)": 9.42, "CCSD(T)": 9.4}, "Hartree–Fock_orbitals_[binding_eV,kinetic_eV,electrons]": [[10.4, 21.9, 1, "moved to the ionisation energy"], [12.7, 23.4, 3], [12.9, 23.9, 1], [12.9, 28.5, 2], [13.0, 26.7, 1], [13.5, 26.0, 2], [13.9, 47.9, 1], [14.3, 34.4, 2], [14.6, 41.4, 1], [15.1, 42.3, 1], [16.5, 33.6, 1], [17.2, 36.2, 1], [18.8, 40.0, 1], [19.5, 35.2, 1], [29.4, 14.3, 3], [29.9, 14.0, 1], [35.9, 71.6, 2], [559.8, 794.5, 2]], "BEB_cross_section_Å²": {"10 eV": 0.0476, "12 eV": 0.238, "15 eV": 1.3, "20 eV": 3.96, "30 eV": 7.55, "50 eV": 10.5, "70 eV": 11.0, "100 eV": 10.7, "200 eV": 8.38, "500 eV": 4.86, "1000 eV": 2.93}, "its_peak": {"eV": 72, "Å²": 11.0}, "BEB_rate_coefficient_for_Maxwellian_electrons_m³_per_s": {"kT = 2 eV": {"value": 2e-16, "with_the_methods'_highest_and_lowest_ionisation_energies": [2e-16, 2.1e-16]}, "kT = 3 eV": {"value": 1.9e-15, "with_the_methods'_highest_and_lowest_ionisation_energies": [1.9e-15, 1.9e-15]}, "kT = 5 eV": {"value": 1.4e-14, "with_the_methods'_highest_and_lowest_ionisation_energies": [1.4e-14, 1.4e-14]}, "kT = 10 eV": {"value": 7.5e-14, "with_the_methods'_highest_and_lowest_ionisation_energies": [7.5e-14, 7.5e-14]}}, "on_G₀W₀'s_levels": {"G₀W₀_levels_[binding_eV,kinetic_eV,electrons,make-up]": [[9.7, 25.3, 1, "33% Cl 3p, 28% Sn 5s"], [11.9, 26.0, 3, "93% Cl 3p"], [12.0, 33.1, 1, "70% Cl 3p, 29% O 2p"], [12.0, 38.1, 2, "62% Cl 3p, 37% O 2p"], [12.2, 24.9, 1, "95% Cl 3p"], [12.4, 31.1, 1, "76% Cl 3p, 23% O 2p"], [12.7, 32.9, 2, "55% Cl 3p, 32% O 2p"], [13.0, 34.5, 1, "46% Cl 3p, 38% O 2p"], [13.3, 38.7, 1, "43% Cl 3p, 43% O 2p"], [13.4, 27.8, 1, "63% Cl 3p, 20% O 2p"], [13.8, 28.9, 1, "64% Cl 3p, 21% O 2p"], [15.4, 35.6, 1, "34% Cl 3p, 33% O 2p"], [15.8, 37.9, 1, "38% O 2p, 27% Cl 3p"], [17.6, 35.2, 1, "49% O 2p, 22% Sn 5s"], [17.8, 31.3, 1, "41% O 2p, 29% Sn 5s"], [25.0, 14.5, 3, "88% Cl 3s"], [25.3, 14.1, 1, "85% Cl 3s"], [30.8, 71.8, 2, "74% O 2s"], [523.4, 793.9, 2, "100% O 1s", "DFT's"]], "BEB_cross_section_Å²": {"10 eV": 0.0231, "12 eV": 0.201, "15 eV": 1.85, "20 eV": 4.85, "30 eV": 8.81, "50 eV": 11.9, "70 eV": 12.4, "100 eV": 11.9, "200 eV": 9.29, "500 eV": 5.35, "1000 eV": 3.21}, "its_peak": {"eV": 70, "Å²": 12.4}, "BEB_rate_coefficient_for_Maxwellian_electrons_m³_per_s": {"kT = 2 eV": 2.6e-16, "kT = 3 eV": 2.4e-15, "kT = 5 eV": 1.7e-14, "kT = 10 eV": 8.8e-14}, "agreement": "Its first level, at 9.71 eV, is 2% above ωB97M-V's vertical ionisation energy. Its peak is 13% above that on Hartree–Fock's levels, and its rate at kT = 3 eV is 27% above theirs."}, "in_ωB97M-V": {"dipole_moment_D": 2.45, "mean_polarisability_Å³": 11.1}, "atoms_in_ωB97X-D3(BJ)_Å": "Sn 0.000 0.000 0.000; Cl 1.150 -1.908 0.630; Cl 1.387 1.852 0.277; O -1.429 0.187 1.323; H -1.708 1.101 1.452", "run_times": ["ωB97X-D3(BJ) relaxations of a neutral species, with its vibrations, and its single points in four functionals and with spin–orbit coupling, and its ions at that structure, its Hartree–Fock orbitals and its dipole in small fields, in PySCF (5 atoms): 417 s on 4 vCPUs (AMD EPYC).", "ωB97X-D3(BJ) single points of a neutral and its cation, with the neutral's Hartree–Fock orbitals and G0W0 levels, in PySCF (5 atoms): 53 s on 4 vCPUs (AMD EPYC)."]}